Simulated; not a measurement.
{"film": "amorphous In–Ga oxide (In:Ga = 1:1)", "defect": "an oxygen vacancy", "method": "Plane-wave PAW DFT in VASP 6.6.1, with the potentials In_d, Ga_d_GW, Zn, O and H, at 450 eV, in a periodic amorphous cell of about 72 metal atoms, made self-consistent at the one k-point (¼, ¼, ¼). Each run begins with a rough one in PBEsol, which in a charged cell gives a BRMIX warning, as it starts from neutral atoms. Every run is a single point at a structure that r²SCAN relaxed in our DFT code, in a cell that a learned potential had quenched. A defect's structure is a minimum from a search about one site. It needn't be the lowest there, nor its charge the stable one. The cell has one defect for about 100 O, and a uniform background cancels any charge. Its O are matched to the perfect film's by the least movement, which also names any vacant site, and a distance from the defect is from the nearest of that site and its H. r²SCAN and LAK are meta-GGAs, and HSE06 is a screened hybrid. A hyperfine coupling, as ESR or ENDOR sees it, is between the cell's one unpaired electron and a nucleus, with the atoms at rest, scalar relativity and no spin–orbit coupling. It has an isotropic (Fermi contact) part and a dipolar one, and its principal values include both. The core's polarisation is included for O, and left out for the metals. The nuclear g-factors are 5.586 for ¹H, −0.758 for ¹⁷O, 1.231 for ¹¹⁵In, 1.344 for ⁶⁹Ga and 0.350 for ⁶⁷Zn, from PySCF's table. An atom's spin is that within its own sphere, so the atoms' spins add up to less than one, and H's small sphere holds only about 37% of a neutral H atom's. The spread is the share of the atoms over which the spin lies, by the participation ratio of their spins' sizes. The pattern's standard deviation is that in field of all the ESR lines together, resolved splittings included, from the couplings of all the cell's In, Ga and H, taken as those isotopes, over all directions, at a g of 2 and in a much greater field. It isn't one line's width, and where one nucleus gives most of it, ESR may see separate lines. In, Ga and Zn count as bonded to O within 2.65, 2.35 and 2.5 Å, and to H within 2.45, 2.2 and 2.25, and H to O within 1.3.", "film's_making": "The film is modelled by 8 cubic, periodic and stoichiometric cells of 180 atoms, with no surface and no hydrogen of their own. A learned potential cooled each from a melt, at 10 K/ps from 1,900 to 700 K, at no pressure. r²SCAN relaxed the cells to zero pressure, though a cube keeps a shear stress of about 1 GPa, and aged them: it put a vacancy (neutral, and +2) or a proton at each O, or a hydride beside each metal atom, relaxed, undid that and relaxed again, and kept any form that was over 0.04 eV lower with no O–O or metal–metal bond. A wider search can still find lower ones. A sputtered or ALD film isn't made so, and its structure may differ.", "known_errors": "Such a form is almost never the stable one, and many sites have none. Of about 2,100, 99% lay over the mean of the two neighbouring charges in HSE06, and a neutral H atom by 1.7 to 3.2 eV. In eight small radicals in r²SCAN, each element's largest principal values were on average within 3% of those of PySCF with all electrons. In another, whose spin lies in a p orbital of O, r²SCAN's isotropic part there was 50% too large, and HSE06's 4%. At a Zn with spin in its d shell, the core's term that is left out can exceed the isotropic coupling. In six defects' cells in r²SCAN, four k-points moved the largest isotropic coupling by at most 3%, though in three the gap closed, so a larger cell, which wasn't tried, might not hold the electron so. LAK's and HSE06's values are at r²SCAN's structure, and would differ at their own. No second code has repeated a film.", "lab_check": "Against the largest principal values at ten nuclei, of interstitial Zn in ZnSe, H in CaF₂, muonium in MgO and the radicals ZnH, GaO and InO, HSE06's median miss was 5%, with eight within 30%, which passes our bars of 15% and three quarters. r²SCAN's was 5%, and LAK's 6%. But the only Ga and In among them, in GaO and InO, were 46 and 68% too small in HSE06, 30 and 44% in r²SCAN, and 10 and 12% in LAK. We found no measured coupling of a vacancy, or in a film.", "series": "Hyperfine couplings: oxygen vacancies in amorphous In–Ga oxide (In:Ga = 1:1)", "cell": {"name": "cell 3, site 111, from a later search", "atoms_with_no_defect": "In36 Ga36 O108", "side_Å": 13.2, "film's_density_g/cm³": 6.02}, "charge": "+1", "metals_about_the_vacant_site_in_the_perfect_film": "InGa2", "atoms_within_4_Å_of_the_defect_or_described_below,_by_their_numbers_in_this_cell,_xyz_in_Å": "the vacant site: 0.00 0.00 0.00; Ga 54: 0.26 0.71 -1.44; In 13: -1.15 0.91 1.45; O 131: 1.98 -0.08 -1.35; O 165: -1.48 -1.09 1.94; O 113: -2.70 0.73 0.00; Ga 66: -0.89 -2.53 0.87; O 173: -0.90 0.11 -2.73; O 167: 0.94 2.40 -1.51; O 94: 0.45 1.93 2.36; O 79: -1.53 -2.66 -0.80; O 83: 0.74 -2.63 1.66; O 152: -1.38 2.96 0.43; In 10: 0.78 3.31 0.37; Ga 44: 3.30 1.14 -0.64; O 164: 2.78 2.19 0.77; In 31: 2.48 -1.88 -2.19; Ga 52: -2.90 2.49 -0.61; In 27: -0.07 0.30 -4.65", "electrons": "one more than O²⁻, OH⁻, H⁻ and H₂ need", "spin's_spread": {"r²SCAN": 0.045, "LAK": 0.045, "HSE06": 0.04}, "atom_with_the_most_spin_in_its_sphere": {"r²SCAN": "Ga 54", "LAK": "Ga 54", "HSE06": "Ga 54"}, "nuclei,_which_are_any_H_and_the_atoms_with_the_most_spin_or_contact_density": [{"nucleus": "⁶⁹Ga of atom 54", "neighbours": "O at 1.83, 1.84 and 1.90 Å; nearest metal Ga at 3.17 Å", "from_the_defect_Å": 1.62, "in_the_perfect_film": "O at 1.83, 1.84, 1.84 and 1.89 Å; nearest metal Ga at 3.15 Å", "moved_from_there_Å": 0.28, "spin_in_s,_p_and_d": {"r²SCAN": "0.073 0.088 0.012", "LAK": "0.074 0.087 0.011", "HSE06": "0.074 0.090 0.014"}, "isotropic_coupling_MHz": {"r²SCAN": 1392, "LAK": 1429, "HSE06": 1399}, "principal_values_MHz": {"r²SCAN": [1330, 1336, 1511], "LAK": [1363, 1368, 1557], "HSE06": [1335, 1340, 1521]}}, {"nucleus": "¹⁷O of atom 167", "neighbours_(and_how_many_O_each_metal_has)": "Ga at 1.83 Å (3 O), In at 2.10 Å (6 O), In at 2.45 Å (6 O)", "from_the_defect_Å": 2.99, "in_the_perfect_film": "Ga at 1.84 Å (4 O), In at 2.07 Å (5 O), In at 2.38 Å (6 O)", "moved_from_there_Å": 0.21, "spin_in_s,_p_and_d": {"r²SCAN": "0.004 0.079 0.000", "LAK": "0.004 0.081 0.000", "HSE06": "0.004 0.078 0.000"}, "isotropic_coupling_MHz": {"r²SCAN": -32.4, "LAK": -35.5, "HSE06": -30.2}, "principal_values_MHz": {"r²SCAN": [-16.5, -17.2, -63.6], "LAK": [-20.5, -21.0, -65.1], "HSE06": [-14.2, -15.1, -61.4]}}, {"nucleus": "¹¹⁵In of atom 13", "neighbours": "O at 2.09, 2.10, 2.14, 2.21 and 2.30 Å; nearest metal Ga at 3.13 Å", "from_the_defect_Å": 2.06, "in_the_perfect_film": "O at 2.07, 2.09, 2.18, 2.18, 2.21 and 2.22 Å; nearest metal Ga at 2.97 Å", "moved_from_there_Å": 0.2, "spin_in_s,_p_and_d": {"r²SCAN": "0.029 0.028 0.013", "LAK": "0.027 0.029 0.013", "HSE06": "0.034 0.031 0.013"}, "isotropic_coupling_MHz": {"r²SCAN": 862, "LAK": 758, "HSE06": 929}, "principal_values_MHz": {"r²SCAN": [822, 827, 938], "LAK": [714, 720, 840], "HSE06": [885, 890, 1013]}}, {"nucleus": "¹⁷O of atom 113", "neighbours_(and_how_many_O_each_metal_has)": "Ga at 1.82 Å (4 O), Ga at 1.87 Å (4 O), In at 2.14 Å (5 O)", "from_the_defect_Å": 2.8, "in_the_perfect_film": "Ga at 1.82 Å (4 O), Ga at 1.85 Å (4 O), In at 2.18 Å (6 O)", "moved_from_there_Å": 0.27, "spin_in_s,_p_and_d": {"r²SCAN": "0.005 0.034 0.000", "LAK": "0.005 0.036 0.000", "HSE06": "0.006 0.032 0.000"}, "isotropic_coupling_MHz": {"r²SCAN": -46.4, "LAK": -47.5, "HSE06": -48.0}, "principal_values_MHz": {"r²SCAN": [-39.3, -39.5, -60.5], "LAK": [-40.5, -40.6, -61.4], "HSE06": [-41.0, -41.3, -61.8]}}, {"nucleus": "¹¹⁵In of atom 27", "neighbours": "O at 2.06, 2.09, 2.10, 2.20 and 2.26 Å; nearest metal Ga at 3.08 Å", "from_the_defect_Å": 4.66, "in_the_perfect_film": "O at 2.09, 2.16, 2.17, 2.20, 2.27 and 2.39 Å; nearest metal Ga at 3.02 Å", "moved_from_there_Å": 0.35, "spin_in_s,_p_and_d": {"r²SCAN": "0.005 0.002 0.001", "LAK": "0.004 0.002 0.001", "HSE06": "0.005 0.002 0.001"}, "isotropic_coupling_MHz": {"r²SCAN": 150, "LAK": 124, "HSE06": 127}, "principal_values_MHz": {"r²SCAN": [147, 148, 155], "LAK": [121, 122, 130], "HSE06": [125, 125, 133]}}, {"nucleus": "¹¹⁵In of atom 31", "neighbours": "O at 2.05, 2.06, 2.10, 2.27 and 2.30 Å; nearest metal Ga at 2.90 Å", "from_the_defect_Å": 3.81, "in_the_perfect_film": "O at 2.03, 2.05, 2.09, 2.24 and 2.41 Å; nearest metal Ga at 2.95 Å", "moved_from_there_Å": 0.14, "spin_in_s,_p_and_d": {"r²SCAN": "0.004 0.002 0.000", "LAK": "0.003 0.001 0.000", "HSE06": "0.003 0.001 0.000"}, "isotropic_coupling_MHz": {"r²SCAN": 110, "LAK": 83, "HSE06": 96}, "principal_values_MHz": {"r²SCAN": [108, 109, 114], "LAK": [81, 82, 87], "HSE06": [94, 94, 100]}}], "ESR_pattern's_standard_deviation_mT": {"whole": {"r²SCAN": 107.3, "LAK": 98.5, "HSE06": 112.5}, "without_the_nucleus_that_adds_most": {"r²SCAN": 60.5, "LAK": 60.2, "HSE06": 59.4}}, "run_times": ["r²SCAN single point with spin, and hyperfine couplings, in VASP (179 atoms): 1,320 s on 16 vCPUs (Intel Xeon).", "LAK single point with spin, and hyperfine couplings, in VASP (179 atoms): 3,645 s on 16 vCPUs (Intel Xeon).", "HSE06 single point with spin, and hyperfine couplings, in VASP (179 atoms): 4,797 s on 32 vCPUs (AMD EPYC)."]}